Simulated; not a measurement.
{"formula": "Tl2Cd3Cl8", "space_group": "C2/m", "property": "orbital make-up of the electronic states", "method": {"name": "r²SCAN+rVV10, with Löwdin's projections of the states", "program": "our DFT code", "known_error": "In our tests on 61 crystals, our DFT code and VASP agreed within 0.05 eV on a centre and 1 point on a share nine times in ten, but another choice of orbitals often changes a share by 10 to 60% of itself, and typically moves a centre by 0.1 eV, or by 0.3 for an early metal's d and 0.7 for a metal's p."}, "notes": ["Our DFT code projects the states on free atoms' orbitals, made orthogonal by Löwdin's method, and our own script averages over energy, so counts and shares are approximate.", "A shell's centre is the mean energy of the middle 80% of its filled states, over all its element's atoms, and its marks are the means around their 10% and 90% points. Its count includes its share of the bonds, so a formally empty shell has one too.", "In our tests against measurement (in arXiv:1505.05245 and arXiv:2007.11150), r²SCAN put the d states of Zn and Cd 1.6 to 3.2 eV too high.", "Energies are from the valence-band top, and states are counted down to −17 eV. A shell may have gaps between its marks, so its centre is a mean and needn't be a level. Weight in a distant band can pull a mark far out, and the centre too.", "The shares of the highest filled and the lowest empty state are means over any states that are degenerate with them. Those within 0.3 eV can differ, since a flatter band nearby can outweigh that state.", "These states are calculated without spin–orbit coupling, which would split Tl 6p.", "The remaining notes are on the crystal's structure and ground state.", "Without spin–orbit coupling, the gap in r²SCAN+rVV10 of a halide of Tl or Pb is typically about 10% too narrow.", "With spin–orbit coupling a gap in r²SCAN+rVV10 is usually too narrow, so it needn't be nearer the real one than the gap without."], "caution": "Some of these results are doubtful; see the notes after them.", "structure": {"cell": {"a": 15.243, "b": 7.735, "c": 6.749, "beta": 107.56}, "sites": [["Tl", "4i", 0.2661, 0, 0.8337], ["Cd", "2a", 0, 0, 0], ["Cd", "4h", 0, 0.2589, 0.5], ["Cl", "4i", 0.0999, 0, 0.4017], ["Cl", "4i", 0.3891, 0, 0.5457], ["Cl", "8j", 0.0981, 0.2356, 0.8915]], "relaxed_in": "r²SCAN+rVV10", "starting_structure": "a calculated one from the Alexandria database"}, "values": {"filled_shells": {"Tl 6s": {"electrons_per_atom": 2.0, "centre_eV": -2.77, "lower_mark_eV": -4.3, "upper_mark_eV": -0.2}, "Tl 6p": {"electrons_per_atom": 0.7, "centre_eV": null, "lower_mark_eV": null, "upper_mark_eV": -1.2}, "Cd 4d": {"electrons_per_atom": 10.0, "centre_eV": -6.96, "lower_mark_eV": -7.2, "upper_mark_eV": -6.4}, "Cl 3p": {"electrons_per_atom": 5.6, "centre_eV": -1.88, "lower_mark_eV": -3.8, "upper_mark_eV": -0.7}}, "shares_within_0.3_eV_of_the_valence_band_top_percent": {"Cl 3p": 67, "Tl 6s": 30, "Cd 4d": 2, "the rest": 1}, "shares_within_0.3_eV_of_the_conduction_band_bottom_percent": {"Tl 6p": 26, "Cl 3p": 14, "Tl 6s": 1, "the rest": 59}, "shares_of_the_highest_filled_state_percent": {"Cl 3p": 69, "Tl 6s": 28, "Cd 4d": 2, "the rest": 1}, "shares_of_the_lowest_empty_state_percent": {"Tl 6p": 31, "Cl 3p": 10, "the rest": 58}}, "ground_state": {"method": "r²SCAN+rVV10", "program": "our DFT code", "energy_above_hull_meV_per_atom": 42, "magnetic_order": "none"}, "notes_on_the_results": {"notes": ["Part of Tl 6p lies far down, among the s bands, which pull its lower mark down to −14.3 eV, and can pull its centre too, which comes out at −4.98 eV, so neither is given as a value.", "The rest of the states lies in shells that aren't named, such as most elements' outer s, or in no orbital, as between the atoms. At the conduction-band bottom it is so large that the named shells are a poor description. Most metals' empty p shells aren't projected on, so their neighbours' counts and shares take in part of that weight."]}, "run_times": {"this_property": ["Our DFT code, r²SCAN+rVV10 single point with density of states (13 atoms, 4×4×4 k-mesh, 576-point k-mesh for the density of states): 54 s on 16 vCPUs (Intel Xeon)."]}}